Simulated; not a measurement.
{"material": "amorphous Si₀.₉Hf₀.₁O₂ on Ge", "family": "amorphous insulators on silicon, germanium and other cubic channels", "design": {"channel": "Ge", "host": "Si", "guest": "Hf", "share": 0.1, "nitrogen": 0}, "what": "one cell of amorphous Si₀.₉Hf₀.₁O₂", "formula": "Hf4O76Si34", "method": "Quenched from the melt with the learned potential PET-MAD, which also gave the vibrations, and relaxed with its cell in r²SCAN (our DFT code). The gap with vibrations is from one snapshot, so its difference from the gap at rest is noisy. A gap is at Γ. It passes over one filled level for every 20 anions, and up to as many empty ones that are spread over fewer than ten atoms. The optical permittivity is from r²SCAN in VASP.", "check_against_measurements": {"summary": "This method failed its check, against internal photoemission from one group on 12 channels and photoemission from seven groups on silicon. Between channels, a change in the insulator's conduction edge over the channel's valence edge was 0.68 eV off (root mean square), where 0.5 was allowed and predicting no change gives 0.70. A change of insulator was 0.69 eV off for electrons, against 0.64, and 0.87 for holes, against 0.92. Without silica, both were about twice as far off as predicting no change. Against internal photoemission, the conduction edges of insulators other than silica lay 0.5 eV too low on silicon, on average, and 0.5 eV too high on germanium. Barriers for holes were 0.7 eV too high on average, and Al₂O₃'s and HfO₂'s on silicon 0.9 to 2.3 eV too high. Nine of the alloy channels weren't compared, SiGe among them. The channel's gap, which the barrier for electrons subtracts, is unchecked, as are the density, the permittivity and the bonds.", "properties": {}}, "caveats": ["By our own rule, a cell is partly crystallised if its cations' strongest Bragg peak is over half a perfect crystal's. Glassy ones have 0.15 to 0.4 of it, and some lie between.", "The hybrid's gaps of these glasses can miss those of real films by about 2 eV either way. Silica's is 9.9 eV against a measured 8.9 (Afanas'ev and Stesmans, 2000)."], "quench_ps": 13.8, "partly_crystallised": false, "density_g_cm3": 2.445, "optical_permittivity_zz": 2.069, "gap_ev": {"r2scan": 6.332, "hse06": 7.412, "dielectric_dependent_pbe0": 10.627, "dielectric_dependent_pbe0_with_vibrations": 9.43}, "cations": {"Hf": {"anions_around": 4.75, "median_bond_angstrom": 1.968}, "Si": {"anions_around": 3.971, "median_bond_angstrom": 1.621}}, "largest_force_left_ev_angstrom": 0.038, "structure_from_learned_potential": {"lattice_angstrom": [[12.488, 0.0, 0.0], [0.0, 12.488, 0.0], [0.0, 0.0, 12.488]], "sites_fractional": [["O", 0.7839, 0.8969, 0.6844], ["O", 0.2544, 0.1163, 0.6999], ["O", 0.8952, 0.439, 0.5029], ["O", 0.2878, 0.9523, 0.2953], ["Si", 0.3555, 0.5678, 0.8049], ["Si", 0.0338, 0.946, 0.5677], ["Si", 0.8234, 0.2178, 0.7516], ["Si", 0.1227, 0.5076, 0.2706], ["O", 0.9643, 0.3306, 0.0578], ["O", 0.0146, 0.4062, 0.6691], ["O", 0.1998, 0.9986, 0.8604], ["Si", 0.8219, 0.0117, 0.4452], ["O", 0.9332, 0.9608, 0.4879], ["O", 0.1342, 0.2448, 0.5896], ["O", 0.5289, 0.2474, 0.9435], ["Si", 0.8953, 0.8916, 0.7516], ["Si", 0.5758, 0.5776, 0.8707], ["O", 0.0011, 0.6281, 0.5001], ["O", 0.8835, 0.1402, 0.1483], ["Si", 0.4822, 0.9603, 0.6825], ["O", 0.0461, 0.0616, 0.2656], ["Si", 0.918, 0.0685, 0.2466], ["O", 0.1929, 0.0057, 0.0666], ["Si", 0.4296, 0.1088, 0.5028], ["O", 0.3595, 0.5575, 0.4932], ["O", 0.4013, 0.9903, 0.7784], ["Si", 0.2908, 0.6014, 0.3924], ["O", 0.6082, 0.6438, 0.9787], ["O", 0.3406, 0.3519, 0.9158], ["O", 0.6724, 0.9827, 0.1931], ["O", 0.3463, 0.1497, 0.8901], ["O", 0.9528, 0.7774, 0.7861], ["O", 0.8742, 0.9215, 0.8795], ["Si", 0.0516, 0.423, 0.0604], ["O", 0.6492, 0.4783, 0.835], ["O", 0.939, 0.6869, 0.1875], ["O", 0.4521, 0.2721, 0.7509], ["O", 0.5953, 0.3816, 0.6453], ["O", 0.8554, 0.1023, 0.358], ["Si", 0.0812, 0.726, 0.4665], ["Si", 0.7599, 0.9061, 0.2545], ["Si", 0.4921, 0.3028, 0.6307], ["O", 0.9077, 0.7244, 0.9866], ["O", 0.4664, 0.7184, 0.1205], ["O", 0.9958, 0.5393, 0.0394], ["O", 0.4012, 0.36, 0.5587], ["O", 0.452, 0.5403, 0.8885], ["O", 0.7453, 0.2236, 0.9951], ["Si", 0.9085, 0.6283, 0.0736], ["O", 0.4991, 0.816, 0.306], ["Si", 0.4158, 0.2564, 0.8735], ["Si", 0.2254, 0.4017, 0.879], ["O", 0.2296, 0.4967, 0.3428], ["O", 0.5698, 0.6644, 0.7736], ["O", 0.0297, 0.088, 0.9687], ["O", 0.1179, 0.4252, 0.1724], ["O", 0.8279, 0.5874, 0.3722], ["Si", 0.5924, 0.9686, 0.0915], ["Hf", 0.9151, 0.1949, 0.0016], ["O", 0.7939, 0.5788, 0.1073], ["Si", 0.4723, 0.7509, 0.7863], ["Si", 0.0521, 0.7307, 0.2333], ["O", 0.4921, 0.8326, 0.6902], ["Si", 0.1337, 0.3577, 0.6546], ["O", 0.8789, 0.9444, 0.2207], ["O", 0.126, 0.0355, 0.5488], ["O", 0.434, 0.9955, 0.5686], ["Si", 0.1174, 0.9943, 0.9614], ["O", 0.472, 0.0817, 0.3848], ["O", 0.1873, 0.3399, 0.7717], ["O", 0.5845, 0.6213, 0.2671], ["Si", 0.2975, 0.0619, 0.8079], ["Si", 0.7254, 0.0123, 0.6639], ["O", 0.9863, 0.96, 0.6881], ["O", 0.8638, 0.2647, 0.6355], ["Hf", 0.7418, 0.6321, 0.2479], ["O", 0.6118, 0.0573, 0.996], ["O", 0.7394, 0.7837, 0.2274], ["O", 0.2066, 0.4436, 0.5888], ["O", 0.6133, 0.8508, 0.0438], ["Si", 0.334, 0.4679, 0.5817], ["Si", 0.6324, 0.1803, 0.9731], ["Si", 0.2029, 0.1344, 0.5832], ["Hf", 0.4406, 0.9603, 0.2887], ["Si", 0.6873, 0.4023, 0.7365], ["Si", 0.4813, 0.699, 0.2512], ["O", 0.4723, 0.7909, 0.9109], ["O", 0.4743, 0.99, 0.1379], ["O", 0.38, 0.5032, 0.6967], ["O", 0.7486, 0.9235, 0.3829], ["Si", 0.9332, 0.5393, 0.4301], ["O", 0.7975, 0.4522, 0.6877], ["O", 0.1022, 0.828, 0.1695], ["Si", 0.9535, 0.8191, 0.913], ["O", 0.2439, 0.5285, 0.8549], ["O", 0.3717, 0.6513, 0.3042], ["O", 0.7848, 0.0948, 0.7431], ["O", 0.5093, 0.1921, 0.5649], ["O", 0.7127, 0.2834, 0.7832], ["Hf", 0.1574, 0.9664, 0.2108], ["O", 0.0812, 0.8255, 0.5496], ["O", 0.1381, 0.3935, 0.9699], ["O", 0.356, 0.6934, 0.774], ["O", 0.7463, 0.052, 0.5425], ["Si", 0.5379, 0.7488, 0.016], ["O", 0.3038, 0.1453, 0.5009], ["O", 0.0145, 0.4929, 0.3398], ["Si", 0.8941, 0.3915, 0.6223], ["O", 0.1322, 0.6295, 0.2256], ["O", 0.9091, 0.2308, 0.8433], ["O", 0.2029, 0.6851, 0.4423], ["O", 0.0627, 0.8743, 0.9551], ["O", 0.6008, 0.0105, 0.697], ["O", 0.0335, 0.7721, 0.3546]]}, "structure_after_r2scan": {"lattice_angstrom": [[12.198, 0.127, 0.244], [0.127, 12.674, -0.129], [0.244, -0.129, 12.681]], "sites_fractional": [["O", 0.7869, 0.9007, 0.6882], ["O", 0.2442, 0.1093, 0.7005], ["O", 0.901, 0.4351, 0.5029], ["O", 0.2861, 0.9634, 0.298], ["Si", 0.3513, 0.576, 0.797], ["Si", 0.0354, 0.9451, 0.5631], ["Si", 0.8334, 0.2197, 0.7554], ["Si", 0.1254, 0.5068, 0.2628], ["O", 0.9589, 0.337, 0.0562], ["O", 0.0184, 0.4087, 0.6686], ["O", 0.1902, 0.9985, 0.8614], ["Si", 0.821, 0.017, 0.4481], ["O", 0.9349, 0.9646, 0.4861], ["O", 0.1377, 0.2429, 0.5893], ["O", 0.5202, 0.2293, 0.9371], ["Si", 0.8992, 0.8922, 0.7527], ["Si", 0.5729, 0.5794, 0.8673], ["O", 0.9939, 0.6263, 0.5037], ["O", 0.8755, 0.1546, 0.1556], ["Si", 0.4872, 0.9647, 0.6935], ["O", 0.0416, 0.0654, 0.2592], ["Si", 0.9105, 0.0778, 0.2461], ["O", 0.1926, 0.0007, 0.0652], ["Si", 0.442, 0.1012, 0.5077], ["O", 0.3639, 0.5451, 0.4806], ["O", 0.3993, 0.9989, 0.786], ["Si", 0.2922, 0.5911, 0.3865], ["O", 0.6064, 0.6413, 0.9747], ["O", 0.3452, 0.3595, 0.9063], ["O", 0.6538, 0.9749, 0.2032], ["O", 0.3235, 0.1604, 0.8864], ["O", 0.9597, 0.7805, 0.7862], ["O", 0.8718, 0.9223, 0.8795], ["Si", 0.0494, 0.4257, 0.055], ["O", 0.6454, 0.4771, 0.8335], ["O", 0.9411, 0.6919, 0.181], ["O", 0.4518, 0.2602, 0.7463], ["O", 0.5997, 0.3737, 0.6488], ["O", 0.8517, 0.1069, 0.363], ["Si", 0.0757, 0.7197, 0.4645], ["Si", 0.7543, 0.9109, 0.2603], ["Si", 0.4978, 0.2959, 0.6304], ["O", 0.9049, 0.7261, 0.9828], ["O", 0.4656, 0.7187, 0.1219], ["O", 0.9973, 0.5426, 0.0339], ["O", 0.4091, 0.3577, 0.5624], ["O", 0.4449, 0.5475, 0.8807], ["O", 0.7378, 0.2177, 0.9936], ["Si", 0.9088, 0.6338, 0.0692], ["O", 0.4915, 0.8138, 0.3061], ["Si", 0.4096, 0.2531, 0.8675], ["Si", 0.2268, 0.4063, 0.8701], ["O", 0.2344, 0.4908, 0.3298], ["O", 0.5724, 0.6666, 0.7746], ["O", 0.0206, 0.085, 0.9805], ["O", 0.1164, 0.4275, 0.1634], ["O", 0.8251, 0.5836, 0.3756], ["Si", 0.5873, 0.9609, 0.0941], ["Hf", 0.9098, 0.2005, 0.0065], ["O", 0.7926, 0.5868, 0.1079], ["Si", 0.4732, 0.7548, 0.7922], ["Si", 0.0543, 0.7283, 0.2331], ["O", 0.4992, 0.8391, 0.7034], ["Si", 0.1395, 0.3564, 0.6512], ["O", 0.8688, 0.9575, 0.2157], ["O", 0.1285, 0.0334, 0.5443], ["O", 0.4469, 0.9951, 0.5787], ["Si", 0.1117, 0.992, 0.9671], ["O", 0.4848, 0.0692, 0.3903], ["O", 0.1948, 0.342, 0.7644], ["O", 0.5884, 0.6248, 0.2641], ["Si", 0.2863, 0.0653, 0.8091], ["Si", 0.7309, 0.0174, 0.6711], ["O", 0.9905, 0.9573, 0.6852], ["O", 0.8752, 0.2648, 0.6397], ["Hf", 0.7482, 0.6377, 0.2523], ["O", 0.614, 0.0499, 0.0049], ["O", 0.7431, 0.788, 0.2388], ["O", 0.2109, 0.44, 0.5835], ["O", 0.6173, 0.8453, 0.0447], ["Si", 0.34, 0.4669, 0.5766], ["Si", 0.626, 0.169, 0.9737], ["Si", 0.2039, 0.13, 0.5837], ["Hf", 0.4428, 0.9592, 0.2887], ["Si", 0.6889, 0.3993, 0.7377], ["Si", 0.4805, 0.6988, 0.2491], ["O", 0.4706, 0.7912, 0.9169], ["O", 0.4627, 0.9817, 0.1351], ["O", 0.3803, 0.5172, 0.6855], ["O", 0.746, 0.9325, 0.3867], ["Si", 0.9318, 0.5369, 0.4322], ["O", 0.7983, 0.4515, 0.6863], ["O", 0.1083, 0.8282, 0.1808], ["Si", 0.952, 0.8205, 0.9123], ["O", 0.238, 0.5312, 0.8455], ["O", 0.3715, 0.6463, 0.3005], ["O", 0.7949, 0.0985, 0.7446], ["O", 0.5206, 0.1884, 0.5612], ["O", 0.7192, 0.2862, 0.7866], ["Hf", 0.1589, 0.9686, 0.2098], ["O", 0.0801, 0.8238, 0.5409], ["O", 0.1367, 0.3933, 0.9615], ["O", 0.3541, 0.7016, 0.7763], ["O", 0.7458, 0.0544, 0.5504], ["Si", 0.5379, 0.7473, 0.0167], ["O", 0.3133, 0.1389, 0.5076], ["O", 0.0175, 0.4955, 0.3386], ["Si", 0.8991, 0.3902, 0.6211], ["O", 0.1358, 0.6267, 0.2204], ["O", 0.9159, 0.2297, 0.8481], ["O", 0.1995, 0.6729, 0.4397], ["O", 0.058, 0.8738, 0.9616], ["O", 0.6043, 0.0183, 0.7128], ["O", 0.0247, 0.7588, 0.3552]]}, "run_times": ["r²SCAN and HSE06 on the channel's crystal in our DFT code (8 atoms): 44 s on 16 vCPUs (Intel Xeon).", "melt, quench and vibrations of the glass with PET-MAD, 6 runs (114 atoms): 2,569 to 2,647 s each on 4 vCPUs (AMD EPYC).", "r²SCAN relaxation of the glass in our DFT code, 6 runs (114 atoms): 123 to 323 s each on 16 vCPUs (AMD EPYC, Intel Xeon).", "levels of the glass in our DFT code, once with HSE06 and twice with dielectric-dependent PBE0, 6 runs (114 atoms): 223 to 369 s each on 16 vCPUs (AMD EPYC, Intel Xeon).", "melt and quench of the insulator on the channel with PET-MAD, 10 runs (245 atoms): 665 to 1,480 s each on 16 vCPUs (AMD EPYC, Intel Xeon).", "r²SCAN relaxation of the stack in our DFT code, 10 runs (245 atoms): 317 to 953 s each on 16 vCPUs (AMD EPYC, Intel Xeon)."]}